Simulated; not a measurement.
{"formula": "Cs2ZnZrS4", "space_group": "Fddd", "property": "electric field gradients and quadrupole couplings", "method": {"name": "r²SCAN+rVV10", "program": "dft", "known_error": "In our tests on 74 crystals, 83 quadrupole couplings of various elements lay typically 10% from the measured ones, and within 25% four times in five, though small ones can be far off."}, "notes": ["The gradients are for atoms at rest. Vzz is the tensor's principal value of largest size. A coupling is the size of eQVzz/h, for the isotope's tabulated quadrupole moment Q (Stone, IAEA, INDC(NDS)-0833, 2021).", "The remaining notes are on the crystal's structure and ground state.", "The gap in r²SCAN+rVV10 is typically 20 to 30% too narrow, by our tests."], "structure": {"origin_choice": 2, "cell": {"a": 5.891, "b": 13.97, "c": 24.94}, "sites": [["Cs", "16g", 0.125, 0.125, 0.4478], ["Zn", "8a", 0.125, 0.125, 0.125], ["Zr", "8b", 0.125, 0.125, 0.625], ["S", "32h", 0.1199, 0.2792, 0.3226]], "relaxed_in": "r²SCAN+rVV10", "starting_structure": "a calculated one from the Alexandria database"}, "values": {"sites": {"Cs": {"Vzz_1e21_V_per_m2": 5.75, "asymmetry": 0.53, "isotope": "133Cs", "quadrupole_coupling_size_MHz": 0.477, "highest_NQR_line_MHz": 0.099}, "Zn": {"Vzz_1e21_V_per_m2": -2.39, "asymmetry": 0.09, "Vzz_axis": "along a", "isotope": "67Zn", "quadrupole_coupling_size_MHz": 7.05, "highest_NQR_line_MHz": 2.11}, "Zr": {"Vzz_1e21_V_per_m2": -3.65, "asymmetry": 0.58, "isotope": "91Zr", "quadrupole_coupling_size_MHz": 15.5, "highest_NQR_line_MHz": 4.41}, "S": {"Vzz_1e21_V_per_m2": 6.53, "asymmetry": 0.22, "isotope": "33S", "quadrupole_coupling_size_MHz": 11.0, "highest_NQR_line_MHz": 5.53}}}, "ground_state": {"method": "r²SCAN+rVV10", "program": "dft", "energy_above_hull_meV_per_atom": 69, "magnetic_order": "none"}, "run_times": {"this_property": ["r²SCAN+rVV10 single point with electric field gradients (16 atoms, 80 k-points): 11 s on 16 vCPUs (Intel Xeon)."]}}